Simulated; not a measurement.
{"formula": "CaLaFeMoO6", "space_group": "Pc", "property": "infrared spectrum", "method": {"name": "r²SCAN+U (U = 2.5 eV on Fe and 2.7 eV on Mo), from the harmonic vibrations at Γ and the Born charges, with those charges from Berry phases, and with the electronic permittivity in HSE06", "program": "dft", "known_error": "In our tests of r²SCAN on 200 measured infrared and Raman lines of 41 crystals, half of the frequencies were within 1.6% and nine in ten within 7%, soft ones worst, but no intensity was compared with a measurement; none of those tests was on a magnet."}, "notes": ["In our tests HSE06's electronic permittivity was 5% below the measured one in MnO, and 7 to 25% below PBEsol+U's in four oxides.", "By symmetry, the optical modes are 28A′ + 29A″, seen in both Raman and infrared spectra.", "Only a few kinds of bond are examined in naming a mode's motion, so it may also stretch others.", "The lines are at their harmonic, transverse frequencies. Stability away from Γ wasn't calculated. Intensities are areas, averaged over directions and for a mole of the formula as it's written. A relative one has the largest as 100. Brackets give the direction of the field that is absorbed. Only the main shares of the kinetic energy are given.", "The remaining notes are on the crystal's structure and ground state.", "The gap in r²SCAN+U may be too narrow, but a U on Mo or W can also open a gap in a crystal that is really a metal.", "r²SCAN+U can choose the wrong magnetic order, or give one to a crystal that really has none."], "values": {"infrared_active_lines": 57, "strongest_line_cm-1": 253, "its_intensity_km_per_mol": 1436, "total_intensity_km_per_mol": 12294, "highest_polar_longitudinal_frequency_cm-1": 710, "lines": [{"frequency_cm-1": 92, "symmetry": "A″ (∥ b)", "relative_intensity": 0, "raman_active": true, "kinetic_energy": "La 58%, Mo 17%"}, {"frequency_cm-1": 94, "symmetry": "A′ (⊥ b)", "relative_intensity": 1, "raman_active": true, "kinetic_energy": "La 85%"}, {"frequency_cm-1": 102, "symmetry": "A″ (∥ b)", "relative_intensity": 0, "raman_active": true, "kinetic_energy": "La 77%"}, {"frequency_cm-1": 134, "symmetry": "A′ (⊥ b)", "relative_intensity": 16, "raman_active": true, "kinetic_energy": "O 34%, Mo 23%, Ca 19%"}, {"frequency_cm-1": 138, "symmetry": "A′ (⊥ b)", "relative_intensity": 3, "raman_active": true, "kinetic_energy": "O 56%, Ca 19%"}, {"frequency_cm-1": 142, "symmetry": "A″ (∥ b)", "relative_intensity": 6, "raman_active": true, "kinetic_energy": "Mo 29%, La 27%, O 21%"}, {"frequency_cm-1": 148, "symmetry": "A′ (⊥ b)", "relative_intensity": 11, "raman_active": true, "kinetic_energy": "La 57%, Mo 17%"}, {"frequency_cm-1": 158, "symmetry": "A″ (∥ b)", "relative_intensity": 18, "raman_active": true, "kinetic_energy": "La 60%"}, {"frequency_cm-1": 160, "symmetry": "A′ (⊥ b)", "relative_intensity": 2, "raman_active": true, "kinetic_energy": "Ca 51%, Fe 31%"}, {"frequency_cm-1": 161, "symmetry": "A″ (∥ b)", "relative_intensity": 1, "raman_active": true, "kinetic_energy": "Ca 61%, Fe 27%"}, {"frequency_cm-1": 164, "symmetry": "A′ (⊥ b)", "relative_intensity": 23, "raman_active": true, "kinetic_energy": "La 37%, O 33%"}, {"frequency_cm-1": 170, "symmetry": "A″ (∥ b)", "relative_intensity": 1, "raman_active": true, "kinetic_energy": "O 82%"}, {"frequency_cm-1": 173, "symmetry": "A′ (⊥ b)", "relative_intensity": 22, "raman_active": true, "kinetic_energy": "Ca 71%, O 16%"}, {"frequency_cm-1": 178, "symmetry": "A″ (∥ b)", "relative_intensity": 0, "raman_active": true, "kinetic_energy": "Mo 55%, Fe 34%"}, {"frequency_cm-1": 193, "symmetry": "A″ (∥ b)", "relative_intensity": 1, "raman_active": true, "kinetic_energy": "O 83%"}, {"frequency_cm-1": 198, "symmetry": "A″ (∥ b)", "relative_intensity": 2, "raman_active": true, "kinetic_energy": "Ca 57%, O 30%"}, {"frequency_cm-1": 218, "symmetry": "A″ (∥ b)", "relative_intensity": 6, "raman_active": true, "kinetic_energy": "Ca 67%, O 19%"}, {"frequency_cm-1": 227, "symmetry": "A′ (⊥ b)", "relative_intensity": 14, "raman_active": true, "kinetic_energy": "Ca 47%, O 40%"}, {"frequency_cm-1": 227, "symmetry": "A″ (∥ b)", "relative_intensity": 49, "raman_active": true, "kinetic_energy": "O 49%, Fe 32%"}, {"frequency_cm-1": 235, "symmetry": "A″ (∥ b)", "relative_intensity": 11, "raman_active": true, "kinetic_energy": "O 61%, Fe 22%"}, {"frequency_cm-1": 242, "symmetry": "A′ (⊥ b)", "relative_intensity": 40, "raman_active": true, "kinetic_energy": "Fe 42%, O 31%, Ca 19%"}, {"frequency_cm-1": 247, "symmetry": "A″ (∥ b)", "relative_intensity": 19, "raman_active": true, "kinetic_energy": "O 73%"}, {"frequency_cm-1": 253, "symmetry": "A′ (⊥ b)", "relative_intensity": 100, "raman_active": true, "kinetic_energy": "Fe 46%, O 41%"}, {"frequency_cm-1": 262, "symmetry": "A′ (⊥ b)", "relative_intensity": 26, "raman_active": true, "kinetic_energy": "O 47%, Fe 41%"}, {"frequency_cm-1": 274, "symmetry": "A′ (⊥ b)", "relative_intensity": 5, "raman_active": true, "kinetic_energy": "O 88%"}, {"frequency_cm-1": 281, "symmetry": "A″ (∥ b)", "relative_intensity": 24, "raman_active": true, "kinetic_energy": "Fe 61%, O 23%, Mo 15%"}, {"frequency_cm-1": 283, "symmetry": "A′ (⊥ b)", "relative_intensity": 0, "raman_active": true, "kinetic_energy": "O 75%"}, {"frequency_cm-1": 288, "symmetry": "A′ (⊥ b)", "relative_intensity": 3, "raman_active": true, "kinetic_energy": "O 70%, Mo 16%"}, {"frequency_cm-1": 297, "symmetry": "A′ (⊥ b)", "relative_intensity": 0, "raman_active": true, "kinetic_energy": "O 43%, Mo 33%, Fe 17%"}, {"frequency_cm-1": 304, "symmetry": "A″ (∥ b)", "relative_intensity": 3, "raman_active": true, "kinetic_energy": "O 66%, Fe 17%"}, {"frequency_cm-1": 312, "symmetry": "A″ (∥ b)", "relative_intensity": 29, "raman_active": true, "kinetic_energy": "O 44%, Mo 22%, Fe 16%"}, {"frequency_cm-1": 321, "symmetry": "A′ (⊥ b)", "relative_intensity": 2, "raman_active": true, "kinetic_energy": "O 92%"}, {"frequency_cm-1": 321, "symmetry": "A″ (∥ b)", "relative_intensity": 17, "raman_active": true, "kinetic_energy": "O 70%, Mo 19%"}, {"frequency_cm-1": 332, "symmetry": "A″ (∥ b)", "relative_intensity": 0, "raman_active": true, "kinetic_energy": "O 85%"}, {"frequency_cm-1": 340, "symmetry": "A′ (⊥ b)", "relative_intensity": 61, "raman_active": true, "kinetic_energy": "O 76%, Mo 17%"}, {"frequency_cm-1": 347, "symmetry": "A′ (⊥ b)", "relative_intensity": 31, "raman_active": true, "kinetic_energy": "O 48%, Fe 23%, Mo 20%"}, {"frequency_cm-1": 353, "symmetry": "A″ (∥ b)", "relative_intensity": 0, "raman_active": true, "kinetic_energy": "O 89%"}, {"frequency_cm-1": 364, "symmetry": "A′ (⊥ b)", "relative_intensity": 47, "raman_active": true, "kinetic_energy": "O 74%, Mo 21%"}, {"frequency_cm-1": 391, "symmetry": "A′ (⊥ b)", "relative_intensity": 2, "raman_active": true, "kinetic_energy": "O 98%"}, {"frequency_cm-1": 391, "symmetry": "A″ (∥ b)", "relative_intensity": 4, "raman_active": true, "kinetic_energy": "O 79%"}, {"frequency_cm-1": 403, "symmetry": "A″ (∥ b)", "relative_intensity": 0, "raman_active": true, "kinetic_energy": "O 96%"}, {"frequency_cm-1": 410, "symmetry": "A′ (⊥ b)", "relative_intensity": 2, "raman_active": true, "kinetic_energy": "O 93%"}, {"frequency_cm-1": 417, "symmetry": "A′ (⊥ b)", "relative_intensity": 5, "raman_active": true, "kinetic_energy": "O 95%"}, {"frequency_cm-1": 434, "symmetry": "A″ (∥ b)", "relative_intensity": 0, "raman_active": true, "kinetic_energy": "O 93%"}, {"frequency_cm-1": 461, "symmetry": "A″ (∥ b)", "relative_intensity": 2, "raman_active": true, "kinetic_energy": "O 96%"}, {"frequency_cm-1": 507, "symmetry": "A′ (⊥ b)", "relative_intensity": 2, "raman_active": true, "kinetic_energy": "O 91%", "motion": "stretches Mo–O"}, {"frequency_cm-1": 520, "symmetry": "A″ (∥ b)", "relative_intensity": 23, "raman_active": true, "kinetic_energy": "O 95%", "motion": "stretches Mo–O and Fe–O"}, {"frequency_cm-1": 520, "symmetry": "A′ (⊥ b)", "relative_intensity": 0, "raman_active": true, "kinetic_energy": "O 99%", "motion": "stretches Mo–O and Fe–O"}, {"frequency_cm-1": 522, "symmetry": "A″ (∥ b)", "relative_intensity": 70, "raman_active": true, "kinetic_energy": "O 92%", "motion": "stretches Mo–O"}, {"frequency_cm-1": 533, "symmetry": "A′ (⊥ b)", "relative_intensity": 47, "raman_active": true, "kinetic_energy": "O 97%", "motion": "stretches Mo–O and Fe–O"}, {"frequency_cm-1": 535, "symmetry": "A″ (∥ b)", "relative_intensity": 0, "raman_active": true, "kinetic_energy": "O 98%", "motion": "stretches Mo–O and Fe–O"}, {"frequency_cm-1": 545, "symmetry": "A′ (⊥ b)", "relative_intensity": 79, "raman_active": true, "kinetic_energy": "O 95%", "motion": "stretches Mo–O and Fe–O"}, {"frequency_cm-1": 551, "symmetry": "A′ (⊥ b)", "relative_intensity": 19, "raman_active": true, "kinetic_energy": "O 99%", "motion": "stretches Mo–O and Fe–O"}, {"frequency_cm-1": 554, "symmetry": "A″ (∥ b)", "relative_intensity": 0, "raman_active": true, "kinetic_energy": "O 85%", "motion": "stretches Mo–O"}, {"frequency_cm-1": 659, "symmetry": "A″ (∥ b)", "relative_intensity": 0, "raman_active": true, "kinetic_energy": "O 99%", "motion": "stretches Mo–O and Fe–O"}, {"frequency_cm-1": 670, "symmetry": "A″ (∥ b)", "relative_intensity": 0, "raman_active": true, "kinetic_energy": "O 99%", "motion": "stretches Fe–O and Mo–O"}, {"frequency_cm-1": 710, "symmetry": "A′ (⊥ b)", "relative_intensity": 0, "raman_active": true, "kinetic_energy": "O 100%", "motion": "stretches Mo–O and Fe–O"}]}, "structure": {"cell": {"a": 5.534, "b": 5.641, "c": 9.513, "beta": 124.9}, "sites": [["Ca", "2a", 0, 0.2004, 0], ["La", "2a", 0.4712, 0.2892, 0.4962], ["Fe", "2a", 0.2345, 0.2504, 0.7492], ["Mo", "2a", 0.7338, 0.2493, 0.2478], ["O", "2a", 0.0776, 0.0343, 0.2958], ["O", "2a", 0.3837, 0.4596, 0.1993], ["O", "2a", 0.4875, 0.0373, 0.7067], ["O", "2a", 0.578, 0.2699, 1.0005], ["O", "2a", 0.9038, 0.2242, 0.498], ["O", "2a", 0.9796, 0.4588, 0.7949]], "relaxed_in": "r²SCAN+U (U = 2.5 eV on Fe and 2.7 eV on Mo)", "starting_structure": "a calculated one from the Materials Project"}, "ground_state": {"method": "r²SCAN+U", "program": "dft", "energy_above_hull_meV_per_atom": 17, "magnetic_order": "ferrimagnetic"}, "notes_on_the_results": {"notes": ["The Born charges, as means over directions and each element's atoms, are 2.49 for Ca, 4.31 for La, 4.84 for Fe, 4.79 for Mo and −2.74 for O. A line's dipole needn't follow from the mean Born charges, since their principal values run from 3.40 to 5.62 for Mo and from −4.47 to −1.61 for O."]}, "run_times": {"this_property": ["r²SCAN+U finite-difference Γ-point phonons with their ground state (20 atoms, 96 k-points, spin-polarised): 58 s on one H100 GPU.", "r²SCAN+U single point with Berry-phase polarisation, 20 runs (20 atoms, 245 k-points, spin-polarised): 1.8 to 9.1 min each on 4 vCPUs, summing to 1.7 h.", "r²SCAN+U single point with Berry-phase polarisation, 17 runs (20 atoms, 245 k-points, spin-polarised): 6 to 7 s each on one H100 GPU, summing to 1.8 min.", "r²SCAN+U single point with Berry-phase polarisation, 24 runs (20 atoms, 245 k-points, spin-polarised): 52 s to 2.8 min each on 16 vCPUs, summing to 37 min.", "HSE06 single point (20 atoms, 36 k-points, spin-polarised): 7.6 min on 16 vCPUs (Intel Xeon).", "HSE06 DFPT permittivity and Born charges with their ground state (20 atoms, 36 k-points, further k-points of its own for the field's response, spin-polarised): 10 min on 32 vCPUs (AMD EPYC).", "Together these used 24 vCPU-hours and 2.8 min of an H100."]}}